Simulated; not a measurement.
{"formula": "CrFe2Ir3", "space_group": "Cmmm", "property": "electric field gradients and quadrupole couplings", "method": {"name": "r²SCAN", "program": "dft", "known_error": "These runs use the DFT code's usual PAW data, as the ground state did."}, "notes": ["The gradients are for atoms at rest. Vzz is the tensor's principal value of largest size. A coupling is the size of eQVzz/h, for the isotope's tabulated quadrupole moment Q (Stone, IAEA, INDC(NDS)-0833, 2021). A site's number counts its element's sites in the structure's order.", "Spin–orbit coupling is left out, which can move the gradients at and beside Ir. In our tests it moved some heavy elements' by next to nothing, and Bi's in Bi₂Se₃ by over half.", "At Cr, Fe1, Fe2 and Fe3, a coarser mesh of k-points may change the gradient by up to a quarter, or by 0.04 × 10²¹ V/m² where it is small.", "The gradients are those of the magnetic state, whose order, uneven filling of the orbitals or slight distortion can give a site a gradient or an asymmetry that the structure's symmetry forbids. Where it makes a site's atoms differ, the largest is given. An NQR line leaves out the hyperfine field of that order, which would split it.", "The remaining notes are on the crystal's structure and ground state.", "r²SCAN puts the magnetic metals Cr, Fe and Co too low in energy beside many of their compounds, so one that has been made can seem unstable, most of all where that element is among its competing phases.", "r²SCAN can give a metal moments that are too large, or that the real one lacks, and can choose the wrong order."], "caution": "Some of these results are doubtful; see the notes after them.", "values": {"sites": {"Cr": {"Vzz_1e21_V_per_m2": -1.42, "asymmetry": 0.21, "isotope": "53Cr", "quadrupole_coupling_size_MHz": 5.15, "highest_NQR_line_MHz": 2.59}, "Fe1": {"Vzz_1e21_V_per_m2": -3.0, "asymmetry": 0.36}, "Fe2": {"Vzz_1e21_V_per_m2": -1.95, "asymmetry": 0.99}, "Fe3": {"Vzz_1e21_V_per_m2": -2.07, "asymmetry": 0.42}, "Ir1": {"Vzz_1e21_V_per_m2": 11.8, "asymmetry": 0.19, "Vzz_axis": "along c", "isotope": "191Ir", "quadrupole_coupling_size_MHz": 233, "highest_NQR_line_MHz": 117}, "Ir2": {"Vzz_1e21_V_per_m2": 11.8, "asymmetry": 0.04, "Vzz_axis": "along c", "isotope": "191Ir", "quadrupole_coupling_size_MHz": 234, "highest_NQR_line_MHz": 117}}}, "structure": {"cell": {"a": 3.873, "b": 11.639, "c": 7.116}, "sites": [["Cr", "4i", 0, 0.3344, 0], ["Fe", "2a", 0, 0, 0], ["Fe", "2d", 0, 0, 0.5], ["Fe", "4j", 0, 0.3334, 0.5], ["Ir", "4l", 0, 0.5, 0.2524], ["Ir", "8n", 0, 0.1665, 0.2557]], "relaxed_in": "r²SCAN", "starting_structure": "a calculated one from the Alexandria database"}, "ground_state": {"method": "r²SCAN", "program": "dft", "energy_above_hull_meV_per_atom": 23, "magnetic_order": "antiferromagnetic"}, "notes_on_the_results": {"notes": ["By Löwdin's projections in the DFT code, Ir1's d orbitals hold 8.05 electrons, and dxy + dx²−y² − (dxz + dyz)/2 − dz² is −0.10, with z along the axis of Vzz; Ir2's d orbitals hold 8.04 electrons, and dxy + dx²−y² − (dxz + dyz)/2 − dz² is −0.10, with z along the axis of Vzz. These counts move charge from anions to cations, so they compare only between sites with like neighbours, and to about 0.03 electron. A positive imbalance makes Vzz more positive, but uneven p orbitals, which aren't counted, often outweigh it.", "The gradient at Ir1 and Ir2 is less sure than the known error says.", "Where the asymmetry is near 1, Vzz's sign and axis say little."]}, "run_times": {"this_property": ["r²SCAN single point with electric field gradients (24 atoms, 576 k-points, spin-polarised): 3.9 min on 16 vCPUs (Intel Xeon).", "r²SCAN single point with electric field gradients on a coarser k-mesh as a check (24 atoms, 270 k-points, spin-polarised): 2.0 min on 16 vCPUs (Intel Xeon).", "r²SCAN single point (24 atoms, 270 k-points, spin-polarised): 2.1 min on 16 vCPUs (Intel Xeon).", "Together these used 2.1 vCPU-hours."]}}